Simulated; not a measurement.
{"formula": "Sr2Ca3P4", "space_group": "P2_1/c", "property": "spin–orbit splittings at the band edges", "method": {"name": "r²SCAN with spin–orbit coupling", "program": "dft", "known_error": "In our tests on 11 semiconductors with no atom heavier than tellurium, r²SCAN's split-off energies were typically 5% under the measured ones (in Carrier and Wei, arXiv:cond-mat/0403409), while its gaps are usually too narrow, and its spin splittings have had only one test against measurement (Sakano et al., arXiv:1205.3005)."}, "notes": ["The bands, and so the gap, were made self-consistent with spin–orbit coupling, with no atom moved.", "The crystal has an inversion, which with time reversal keeps every level twofold, so no band's spins are split.", "Coordinates of k are in the reciprocal axes of the conventional cell.", "The remaining notes are on the crystal's structure and ground state.", "The gap in r²SCAN is typically 20 to 30% too narrow, by our tests."], "structure": {"cell": {"a": 8.281, "b": 7.725, "c": 7.675, "beta": 113.98}, "sites": [["Sr", "4e", 0.3084, 0.1805, 0.4505], ["Ca", "2a", 0, 0, 0], ["Ca", "4e", 0.2844, 0.6518, 0.2859], ["P", "4e", 0.0054, 0.106, 0.6074], ["P", "4e", 0.3939, 0.5364, 0.6762]], "relaxed_in": "r²SCAN", "starting_structure": "a guess, made by putting other elements into another crystal's structure, and relaxing or resizing it with learned potentials"}, "values": {"r²SCAN_gap_without_the_coupling_eV": 1.11, "r²SCAN_gap_with_the_coupling_eV": 1.11, "valence_top_at": "near k = (0, 0, 0.38)", "conduction_bottom_at": "zone-boundary point k = (0, 0.5, 0)", "valence_spin_splitting_meV": 0, "valence_spin_splitting_coefficient_α_eV_Å": 0, "conduction_spin_splitting_meV": 0, "conduction_spin_splitting_coefficient_α_eV_Å": 0}, "ground_state": {"method": "r²SCAN", "program": "dft", "energy_above_hull_meV_per_atom": 0, "magnetic_order": "none"}, "notes_on_the_results": {"notes": ["Without the coupling, neither edge is a threefold level that lies clear of the other bands, so no split-off energy is given."]}, "run_times": {"this_property": ["r²SCAN+SOC single point with band energies (18 atoms, 3×3×3 k-mesh, with a search for the band edges over many further k-points): 28 s on 16 vCPUs (AMD EPYC)."]}}